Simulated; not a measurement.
{"formula": "MgInF3", "space_group": "C2/m", "property": "one free layer's structure and bands, and the energy to peel it off the crystal", "method": {"name": "r²SCAN+rVV10, with HSE06 for the gap that is marked so", "program": "dft", "known_error": "In our tests its exfoliation energies lay within the wide scatter of measurements for three crystals and 35% under the one measurement for a fourth, the gaps of 11 monolayers were on average a fifth narrower than tunnelling spectra give on a substrate (which itself narrows them), and the ionisation energies of three dichalcogenides were within 0.15 eV of the usual values on a substrate, so that with the narrow gaps their affinities came out 0.4 to 0.6 eV too large, while wide-gap BN's ionisation energy was 1.5 eV too small. Those tests were all without HSE06."}, "notes": ["Here k is in the reciprocal vectors of the layer's cell.", "The layer's values leave out spin–orbit coupling.", "The layer was relaxed with about 14 Å of vacuum between its images, keeping its symmetry, and wasn't tested for distortions or unstable vibrations. Its cell is converged to about 0.3% by its stress, with any steps made between relaxations in fixed cells.", "The space group and the ground state are the bulk crystal's, as are the sizes of the errors in the later notes, though their warnings about the method hold for the layer too.", "The remaining notes are on the crystal's structure and ground state.", "The gap of a halide in r²SCAN+rVV10 is typically 25 to 35% too narrow, by our tests."], "caution": "Some of these results are doubtful; see the notes after them.", "values": {"exfoliation_energy_meV_per_Å2": 18.0, "exfoliation_energy_meV_per_atom": 34, "layer_band_gap_eV": 3.36, "layer_gap_is_direct": null, "layer_least_direct_gap_eV": 3.38, "layer_least_direct_gap_at": "k = (0.5, 0)", "layer_band_gap_hse06_eV": 3.8, "layer_ionisation_energy_eV": 5.74, "layer_electron_affinity_eV": 2.38, "layer_magnetic_order": "none", "layer_thickness_between_outermost_nuclei_Å": 5.9, "layer_strain_when_freed_percent": {"least": -0.2, "greatest": 0.6}, "layer_spacing_in_the_crystal_Å": 8.41, "shortest_contact_between_layers_Å": 3.44}, "structure": {"free_layer": {"layer_group_in_its_standard_setting": "c2/m11", "cell": {"a": 3.879, "b": 5.243, "gamma": 111.71}, "columns": ["element", "x", "y", "height_Å"], "atoms": [["Mg", 0.1454, 0.2908, -0.553], ["Mg", 0.8546, 0.7092, 0.553], ["In", 0.4368, 0.8735, -2.948], ["In", 0.5633, 0.1265, 2.948], ["F", 0.2229, 0.4458, -2.305], ["F", 0.9547, 0.9095, -1.227], ["F", 0.6673, 0.3346, -0.329], ["F", 0.3327, 0.6654, 0.329], ["F", 0.0453, 0.0905, 1.227], ["F", 0.7771, 0.5542, 2.305]], "relaxed_in": "r²SCAN+rVV10"}, "bulk_crystal": {"cell": {"a": 9.688, "b": 3.886, "c": 8.736, "beta": 105.75}, "sites": [["Mg", "4i", 0.1296, 0, 0.4344], ["In", "4i", 0.3538, 0, 0.15], ["F", "4i", 0.0815, 0, 0.6466], ["F", "4i", 0.1574, 0, 0.2267], ["F", "4i", 0.3429, 0, 0.5394]], "relaxed_in": "r²SCAN+rVV10", "starting_structure": "a calculated one from the Alexandria database"}}, "ground_state": {"method": "r²SCAN+rVV10", "program": "dft", "energy_above_hull_meV_per_atom": 94, "magnetic_order": "none"}, "notes_on_the_results": {"notes": ["The layer's gap comes out indirect, with its valence top at a point near k = (0.53, −0.27) and its conduction bottom at k = (0.5, 0), but by under 0.1 eV, too little for the method to settle.", "In HSE06, by the DFT code, at the same positions and without spin–orbit coupling, the layer's gap is 3.80 eV, direct or nearly so. The crystal's gap in HSE06 is 2.89 eV.", "The shortest contact between the crystal's layers is In–In, which may be partly a chemical bond, unlike those in the van der Waals crystals of our tests."]}, "run_times": {"this_property": ["r²SCAN+rVV10 single point, 5 runs (10 atoms): from 10 s to 14 s (both of those: 36 k-points, cell with vacuum) on 4 vCPUs (AMD EPYC), summing to 57 s.", "r²SCAN+rVV10 single point, 6 runs (10 atoms, 144 k-points): 6 to 8 s each on 16 vCPUs (AMD EPYC), summing to 43 s.", "r²SCAN+rVV10 relaxation in a fixed cell, 4 runs (10 atoms, 36 k-points, cell with vacuum): from 7 s (5 steps) to 11 s (4 steps) on 16 vCPUs (AMD EPYC), summing to 36 s.", "r²SCAN+rVV10 single point with band energies (10 atoms, 36 k-points, bands at 61 k-points, cell with vacuum): 8 s on 16 vCPUs (AMD EPYC).", "r²SCAN+rVV10 single point with band energies (10 atoms, 36 k-points, bands at 17 k-points, cell with vacuum): 14 s on 4 vCPUs (AMD EPYC).", "HSE06 single point with band energies, 2 runs (10 atoms): 20 s (60 k-points, bands at 4 k-points) and 23 s (25 k-points, bands at 3 k-points, cell with vacuum) on 16 vCPUs (AMD EPYC).", "Together these used 39 vCPU-minutes."]}}